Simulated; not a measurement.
{"reaction": "MoHF4 → MoF3 + HF", "what": "Reductive elimination of H–F from tetrafluorohydridomolybdenum, in the gas", "about": "Each species is calculated as one uncharged molecule in vacuum, in its lowest form found, whatever its form in a real solid, liquid or vapour. Molecules are chosen to fill series, and some have never been made.", "series": ["Reductive elimination of H–F from MHF4, in the gas", "Reductive elimination of H–X from MoHX4, in the gas"], "method": {"program": "The DFT code, in Gaussian basis sets, with all electrons and scalar relativity (X2C).", "structures": "Shapes, conformers and spins were searched with the learned potential OrbMol-v2. The lowest few of each spin were then relaxed in PBE0-D3(BJ), which also gave the harmonic vibrations. That used x2c-TZVPPall on C and H, and the energies' basis on other atoms.", "energies": "Single points on those structures, each with a search for lower electronic states, in x2c-TZVPPall (quadruple zeta from K on) with added diffuse functions, and with no counterpoise correction. Open shells are unrestricted, and so is a singlet where that lowers it. Each species has the spin that is lowest in ωB97M-V, which is the main method. ωB97M(2) is a double hybrid. Its second-order term can fail badly for a partly filled d shell, above all in the first row.", "CCSD(T)": "On restricted Hartree–Fock orbitals, in x2c-TZVPPall, plus MP2's change on going to x2c-QZVPPall with added diffuse functions. Hf to Hg instead have cc-pwCVTZ-PP and cc-pwCVQZ-PP, with core potentials. The valence is correlated, with any shells just under it, and the rest is frozen. It isn't extrapolated to a complete basis.", "thermal_terms": "An ideal gas at 1 bar, of rigid rotors with PBE0-D3(BJ)'s unscaled harmonic vibrations. The entropy of modes under about 100 cm⁻¹ is damped by Grimme's formula. Only one conformer counts, so entropies and free energies of floppy molecules are rough. All the methods share these terms, and the spin–orbit shift.", "charges_and_bond_orders": "Intrinsic charges and spin populations come from the DFT code's own form of intrinsic atomic orbitals, and bond orders are Wiberg–Mayer indices in similar orbitals.", "spin_orbit_coupling": "Its shift is that of self-consistent two-component PBE0, in a triple-zeta basis with spin–orbit core potentials on heavy atoms. A light degenerate radical has its first-order lowering instead, and a free F, Cl or Br atom has its hydride's shift plus that lowering (an atom's from the DFT code's built-in PBE atom)."}, "check_against_measurements": "This reaction counts as unchecked, as the check had too few cases like it. On 16 measured enthalpies of reductive elimination (of H2, CH4, SiH4 or a halogen, mostly from groups 13 and 14), ωB97M-V is off by a mean of 11 kJ/mol (3.7%), and passes the marks that were set beforehand.", "check_of_the_search": "Of 139 random reactions that were searched again, with 2.5 times the effort and other random starts, 0 of 263 species and 2 of 32 saddles came out over 4 kJ/mol lower. The largest fall in a barrier was 41 kJ/mol (13%). The reaction enthalpies moved by a mean of 0.1 kJ/mol (0.04%). That leaves out 1 whose repeat hadn't ended.", "products_less_reactants": {"enthalpy_at_298_K_kJ_per_mol": {"ωB97M-V": 50.6, "PBE0-D3(BJ)": 50.2, "r²SCAN-D4": 95.8, "ωB97M(2)": 58.6, "CCSD(T)": 44.5}, "agreement": "The 5 values agree on its sign. They span 51 kJ/mol, or 101% of ωB97M-V's.", "its_parts_kJ_per_mol": {"ωB97M-V electronic energy": 48.1, "spin–orbit shift": 0.0, "PBE0-D3(BJ) zero-point energy": -2.7, "heating to 298 K": 5.1}, "PBE0-D3(BJ)_entropy_at_298_K_J_per_mol_K": 146, "ωB97M-V_Gibbs_energy_at_1_bar_kJ_per_mol": {"298 K": 7, "500 K": -23, "700 K": -52}, "D3(BJ)_dispersion's_part_of_PBE0's_value_kJ_per_mol": 3.8}, "barrier": {"path": "One step, in the reactant's spin, in which a hydrogen moves from the centre to the ligand, which leaves. No other mechanism was searched, and one may be faster. No saddle in the product's spin was searched, nor the crossing to it, so the real rate may be higher or lower by powers of ten.", "search": "It's the lowest found in 16 tries with the learned potential OrbMol-v2, refined in PBE0-D3(BJ). It was followed downhill to both sides in PBE0-D3(BJ) too.", "check_against_measurements": "This reaction counts as unchecked, as the check had too few cases like it. A check on 9 measured activation energies (of β-hydride elimination from alkyls of B, Al and Ga, and of the decay of SiH4, Si2H6 and GeH4) missed its marks, as only 5 gave a saddle in PBE0. With ωB97M-V added for such saddles, 9 of the same cases give one, and ωB97M-V is off by a mean of 10 kJ/mol (6.3%), and most on Si2H6, whose saddle lies under its products. Its changes between like molecules are 83% off, and too few are clear for a verdict.", "notes": ["The saddle is a doublet, and leads to products of that spin or to their complex. Reaching the quartet product needs a change of spin, and a saddle in that spin may lie lower."], "from_the_separate_reactants_to_the_saddle_without_tunnelling": {"enthalpy_at_298_K_kJ_per_mol": {"ωB97M-V": 148.4, "PBE0-D3(BJ)": 152.5, "r²SCAN-D4": 161.0, "ωB97M(2)": 152.3, "CCSD(T)": 148.6}, "agreement": "The 5 values agree on its sign. They span 13 kJ/mol, or 8% of ωB97M-V's.", "its_parts_kJ_per_mol": {"ωB97M-V electronic energy": 154.9, "spin–orbit shift": -0.2, "PBE0-D3(BJ) zero-point energy": -6.5, "heating to 298 K": 0.2}, "PBE0-D3(BJ)_entropy_at_298_K_J_per_mol_K": 9, "ωB97M-V_Gibbs_energy_at_1_bar_kJ_per_mol": {"298 K": 146, "500 K": 144, "700 K": 143}, "D3(BJ)_dispersion's_part_of_PBE0's_value_kJ_per_mol": 0.2}, "saddle_in_PBE0-D3(BJ)": {"imaginary_wavenumber_cm⁻¹": 1066, "breaking": [{"bond": "Mo–H", "length_Å": 1.786, "order": 0.52}, {"bond": "Mo–F", "length_Å": 2.102, "order": 0.45}], "forming": [{"bond": "F–H", "length_Å": 1.183, "order": 0.35}], "moving_hydrogen's_intrinsic_charge_e": 0.26, "centre's_intrinsic_charge_e": 1.54, "atoms_Å": "Mo 0.000 0.000 0.000; H -1.217 -1.210 -0.493; F -1.123 -1.676 0.590; F 1.417 -1.117 -0.070; F 0.785 1.423 -0.881; F -1.108 0.969 1.046"}}, "rates": {"method": "Transition-state theory for this one path, with no tunnelling or recrossing. It's capped where the step or its reverse would outrun the collisions of hard spheres 5 Å across. No saddle in the product's spin was searched, nor the crossing to it, so the real rate may be higher or lower by powers of ten. It's the forward rate alone, in the high-pressure limit, so a small molecule at a reactor's pressure can be far slower, and a surface far faster. The rates aren't checked against measurements, and an error of 10 kJ/mol changes one 8-fold at 300 °C. The methods share their entropies, whose error can be tenfold too, and isn't in the spread.", "200 °C": {"log10_of_the_rate_per_s": {"ωB97M-V": -2.9, "PBE0-D3(BJ)": -3.4, "r²SCAN-D4": -4.3, "ωB97M(2)": -3.4, "CCSD(T)": -2.9}, "spread_across_methods_in_powers_of_ten": 1.4, "in_ωB97M-V": {"set_by": "the saddle", "ΔH_kJ_per_mol": 148, "log10_of_the_prefactor_of_exp(−ΔH/RT)_per_s": 13.4}}, "300 °C": {"log10_of_the_rate_per_s": {"ωB97M-V": 0.0, "PBE0-D3(BJ)": -0.4, "r²SCAN-D4": -1.1, "ωB97M(2)": -0.4, "CCSD(T)": 0.0}, "spread_across_methods_in_powers_of_ten": 1.1, "in_ωB97M-V": {"set_by": "the saddle", "ΔH_kJ_per_mol": 147, "log10_of_the_prefactor_of_exp(−ΔH/RT)_per_s": 13.4}}, "400 °C": {"log10_of_the_rate_per_s": {"ωB97M-V": 2.1, "PBE0-D3(BJ)": 1.7, "r²SCAN-D4": 1.1, "ωB97M(2)": 1.8, "CCSD(T)": 2.0}, "spread_across_methods_in_powers_of_ten": 1.0, "in_ωB97M-V": {"set_by": "the saddle", "ΔH_kJ_per_mol": 147, "log10_of_the_prefactor_of_exp(−ΔH/RT)_per_s": 13.4}}}, "species": [{"species": "MoHF4", "name": "tetrafluorohydridomolybdenum", "formula": "HF4Mo", "spin": "doublet", "⟨S²⟩_in_ωB97M-V": 0.753, "starts_relaxed": {"by the learned potential": 16, "by DFT, until clearly higher": 5}, "in_PBE0-D3(BJ)": {"bonds_to_the_centre": [{"ligand": "H", "count": 1, "distances_Å": {"Mo–H": 1.658}, "bond_order": 0.88, "relaxed_force_constant_N_per_m": 245, "ligand's_intrinsic_charge_e": -0.1}, {"ligand": "F", "count": 2, "distances_Å": {"Mo–F": 1.87}, "bond_order": 0.74, "relaxed_force_constant_N_per_m": 422, "ligand's_intrinsic_charge_e": -0.49}, {"ligand": "F", "count": 2, "distances_Å": {"Mo–F": 1.795}, "bond_order": 0.91, "relaxed_force_constant_N_per_m": 495, "ligand's_intrinsic_charge_e": -0.39}], "angles_degrees": {"F–Mo–F": [91, 137, 177], "F–Mo–H": [88, 112]}, "centre's_charge_e": {"intrinsic": 1.86, "Bader": 2.59}, "centre's_intrinsic_spin_population": 0.89, "dipole_moment_D": 0.35, "highest_filled_level_eV": -7.91, "orbital_gap_eV": 3.72, "zero_point_energy_kJ_per_mol": 42.7, "entropy_at_298_K_J_per_mol_K": 340, "strongest_harmonic_infrared_bands_[cm⁻¹,km/mol]": [[118, 28], [690, 331], [743, 34], [773, 258], [2048, 43]], "atoms_Å": "Mo 0.000 0.000 0.000; H -0.872 -0.498 -1.319; F -0.721 -1.441 0.949; F 1.627 -0.757 0.044; F 0.660 1.408 -1.039; F -0.930 1.156 1.012"}}, {"species": "MoF3", "name": "molybdenum trifluoride", "formula": "F3Mo", "spin": "quartet", "⟨S²⟩_in_ωB97M-V": 3.756, "spins_tried": ["doublet", "quartet"], "electronic_energies_of_other_low_spins_over_this_one_kJ_per_mol": {"broken-symmetry doublet (a mixture of spins, with ⟨S²⟩ = 1.61 in ωB97M-V)": {"ωB97M-V": 59.5, "PBE0-D3(BJ)": 64.4, "r²SCAN-D4": 52.3, "ωB97M(2)": 64.7}}, "starts_relaxed": {"by the learned potential": 34, "by DFT, until clearly higher": 10}, "in_PBE0-D3(BJ)": {"bonds_to_the_centre": [{"ligand": "F", "count": 3, "distances_Å": {"Mo–F": 1.852}, "bond_order": 0.8, "relaxed_force_constant_N_per_m": 433, "ligand's_intrinsic_charge_e": -0.5}], "angles_degrees": {"F–Mo–F": [120]}, "centre's_charge_e": {"intrinsic": 1.51, "Bader": 1.95}, "centre's_intrinsic_spin_population": 2.87, "dipole_moment_D": 0.0, "highest_filled_level_eV": -7.34, "orbital_gap_eV": 4.68, "zero_point_energy_kJ_per_mol": 15.2, "entropy_at_298_K_J_per_mol_K": 312, "strongest_harmonic_infrared_bands_[cm⁻¹,km/mol]": [[149, 17], [167, 15], [697, 414]], "atoms_Å": "Mo 0.000 0.000 0.000; F -0.450 0.811 -1.603; F -1.284 -0.226 1.315; F 1.733 -0.587 0.285"}}, {"species": "HF", "name": "hydrogen fluoride", "formula": "HF", "smiles": "F", "spin": "singlet"}], "run_times": ["search over shapes, conformers and spins, with the learned potential OrbMol-v2, 3 runs (2 to 6 atoms): 10 to 22 s each on 4 vCPUs (AMD EPYC).", "PBE0-D3(BJ) relaxations and vibrations, in the DFT code, 3 runs (2 to 6 atoms): 4 to 1,029 s each on 4 vCPUs (AMD EPYC).", "single points in four functionals, with PBE0's charges and bond orders, in the DFT code, 5 runs (2 to 6 atoms): 9 to 107 s each on 4 vCPUs (AMD EPYC).", "PBE0 single points without and with spin–orbit coupling, in the DFT code, 4 runs (2 to 6 atoms): 3 to 48 s each on 4 vCPUs (AMD EPYC).", "CCSD(T) in a triple-zeta basis, and MP2 in a quadruple-zeta one, in the DFT code, 3 runs (4 to 6 atoms): 66 to 249 s each on 8 vCPUs (AMD EPYC).", "CCSD(T) in a triple-zeta basis, and MP2 in a quadruple-zeta one, in the DFT code (2 atoms): 3 s on 4 vCPUs (AMD EPYC).", "search for the saddle point, with the learned potential OrbMol-v2 (6 atoms): 58 s on 4 vCPUs (AMD EPYC).", "PBE0-D3(BJ) saddle search and vibrations, in the DFT code (6 atoms): 556 s on 4 vCPUs (AMD EPYC)."]}